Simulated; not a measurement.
{"formula": "NaLiSnAs2", "space_group": "C2/m", "property": "refractive index and optical absorption", "method": {"name": "r²SCAN+rVV10 by independent particles, moved to HSE06's gap, without excitons, local fields, phonons or spin–orbit coupling", "program": "dft", "known_error": "In our tests on 54 crystals with direct gaps over 1.2 eV, it missed the refractive index measured below the gap by 3% on average, while Abbe numbers were about a quarter too high, and absorption near the edge was often only half the measured."}, "caution": "Some of these results are doubtful; see the notes after them.", "values": {"refractive_index_at_long_wavelengths": 3.26, "electronic_permittivity": 10.6, "refractive_index_at_589_nm": 3.58, "refractive_index_at_589_nm_by_polarisation": {"at 3° from c": 3.24, "nearly perpendicular to the bc plane": 3.69, "along b": 3.8}, "birefringence_at_long_wavelengths": 0.698, "birefringence_at_589_nm": 0.555, "abbe_number": null, "onset_of_direct_absorption_at_1_per_μm_eV": 0.57, "onset_above_band_gap_eV": 0.04, "onset_of_direct_absorption_at_10_per_μm_eV": 2.13, "direct_absorption_at_589_nm_per_μm": 9.1, "efficiency_of_an_ideal_solar_cell_0.5_μm_thick_by_direct_absorption_percent": 15.2}, "structure": {"cell": {"a": 13.709, "b": 4.231, "c": 8.736, "beta": 102.91}, "sites": [["Na", "4i", 0.1366, 0, 0.1807], ["Li", "4i", 0.1878, 0, 0.5694], ["Sn", "4i", 0.4304, 0, 0.3032], ["As", "4i", 0.1535, 0, 0.8559], ["As", "4i", 0.3768, 0, 0.5818]], "relaxed_in": "r²SCAN+rVV10", "starting_structure": "a calculated one from the Alexandria database"}, "ground_state": {"method": "r²SCAN+rVV10", "program": "dft", "energy_above_hull_meV_per_atom": 41, "magnetic_order": "none"}, "notes_on_the_results": {"notes": ["Every transition is moved up by 0.30 eV, which makes the least direct gap 0.53 eV, as in HSE06. That is also its band gap.", "The transition across r²SCAN+rVV10's least direct gap, at Γ, is allowed: its Kane energy 2|p|²/m is 1.69 eV, as a mean over polarisations.", "Some polarisation reaches 1 per μm at 0.53 eV, and at 1.18 eV all of them do, a spread of 0.65 eV. The first polarisation lies along b and the last at 32° from c, 90° apart.", "Up to 8 eV, the mean ε₂, smoothed by 0.1 eV, has peaks of 2.6 at 0.9 eV, 10 at 3.2 eV and 12 at 4.4 eV.", "Light of 589 nm lies above the direct gap, so the index there is the real part of a complex one, which we haven't tested and which can change fast with the wavelength. The mean index rises by 0.2661 from 656 to 486 nm, for an Abbe number of 9.8, which doesn't count, since the crystal absorbs at or near those wavelengths.", "Sunlight (AM1.5G) offers 65.9 mA/cm² above the band gap of 0.53 eV, of which a film 500 nm thick on a mirror, with no reflection at its front, absorbs 62.6. With only the radiative loss of a perfect absorber with that gap, a film's efficiency would be 15.2%. That is as uncertain as the absorption near the edge.", "The shift exceeds the gap that it corrects, so the strength of the absorption near the edge is uncertain.", "Spin–orbit coupling, which is left out, narrows the least direct gap by 0.05 eV, and may move the onsets by as much.", "The onsets share the error of HSE06's gap. In our tests on 27 semiconductors to which it gave under 1 eV, HSE06 missed the measured gap by 0.2 eV on average.", "The remaining notes are on the crystal's structure and ground state.", "In r²SCAN+rVV10, a gap as narrow as this crystal's is often half the real one, or less."]}, "run_times": {"this_property": ["HSE06 single point with band energies, 2 runs (10 atoms, 60 k-points): 27 s (bands at 4 k-points) and 36 s (bands at 5 k-points) on 16 vCPUs (Intel Xeon).", "r²SCAN+rVV10 single point with independent-particle optics (10 atoms, 144 k-points, 72-point k-mesh for the optics, 102 bands, k·p interpolation between the k-points): 1.9 min on 4 vCPUs (Intel Xeon).", "r²SCAN+rVV10 single point with independent-particle optics (10 atoms, 144 k-points, 1 k-point for the optics, 14 empty bands): 66 s on 4 vCPUs (Intel Xeon).", "Together these used 29 vCPU-minutes."]}}